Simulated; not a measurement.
{"material": "amorphous SiO₂/largely crystalline HfO₂ with an oxide layer of 75% Ce and 25% Gd", "family": "dipole layers between amorphous silica and largely crystalline hafnia", "design": {"dopant": "Ce", "codopant": "Gd", "share": 25}, "added_cations_1e14_per_cm2": {"Ce": 5.44, "Gd": 1.81}, "method": "Learned potentials made this structure. NEP89 quenched the two films, and PET-MAD relaxed them, and then, with every mass set to 25 u, melted the middle of the stack at 5000 K, held it at 3200 K for 4.5 ps, cooled it to 1400 K in 9 ps and then to 100 K, and relaxed it. r²SCAN in VASP at 420 eV (PAW, Γ point, dipole correction) then relaxed it for up to 12 steps, towards 0.12 eV/Å. Atoms tagged 0 stayed where the potentials put them, and those tagged 2 moved as one body. A threshold shift is the vacuum step of a blank, which is the same stack with a layer of HfO₂, less this stack's. The learned potential is poor for open 4f shells, so it melted Y in place of Gd, and only the DFT relaxation tells the two apart. There Gd is trivalent, with its 4f electrons held in the core, so their levels are left out of the gap. Our DFT code has no PAW file of Eu, Gd or Yb with 4f in the core, so VASP calculated these cells. The undoped ones are our DFT code's.", "check_against_measurements": "This method missed its check: for six elements, differences between mean shifts were 0.32 V off, where 0.25 was allowed and predicting no change gives 0.44. That supports a large change's direction, and not its size. The other quantities are unchecked. No measured shift was compared for Ce. Measured with Gd alone, in other stacks: about −0.35 V from a cap of unknown dose, though +0.11 V without the gate's silicon overlayer (Caraveo-Frescas et al., Applied Physics Letters, 2012).", "limits": "There is no silicon channel, gate metal or fixed charge, and the layer was put at the interface by hand. The potentials have no explicit long-range electrostatics. PET-MAD's energies favour large dipoles more than r²SCAN's do, so it probably exaggerates differences between layers. The slab's free faces can set its gap. The melt's height is fixed by an assumed volume for each oxide, which the added thickness mostly repeats.", "note": "This is one small glass. Its step scatters from glass to glass by 0.6 to 1.2 V, depending on the layer, so only the mean of many is a prediction. A state's shares are of its weight inside VASP's PAW spheres, and another division would give other shares.", "zero_of_the_shifts": "The blank only adds HfO₂ to HfO₂, which should shift nothing, yet its vacuum step lies 0.26 ± 0.05 V from that of the stack with no layer, for an unknown cause. So the zero of these shifts is unsure by about that much, and those from the blank were mostly more negative than the measured ones.", "threshold_shift_of_all_cells_V": {"mean": -0.508, "standard_error": 0.065, "cells": 121, "mean_from_the_stack_with_no_layer": -0.233}, "r2SCAN": {"vacuum_step_hafnia_less_silica_eV": -0.161, "slab_gap_eV": 0.724, "highest_filled_state_shares": {"O": 0.94, "Si": 0.0, "Hf": 0.06, "Ce": 0.0, "Gd": 0.0}, "lowest_empty_state_shares": {"O": 0.01, "Si": 0.0, "Hf": 0.0, "Ce": 0.99, "Gd": 0.0}, "threshold_shift_V": -0.723, "largest_force_left_eV_per_angstrom": 0.28, "dopants": {"Ce": {"effective_coordination_number": 4.66, "oxygen_bond_angstrom": 2.214, "share_of_its_oxygens_on_Si": 0.48, "share_of_its_oxygens_on_Hf": 0.43}, "Gd": {"effective_coordination_number": 5.3, "oxygen_bond_angstrom": 2.267, "share_of_its_oxygens_on_Si": 0.55, "share_of_its_oxygens_on_Hf": 0.27}}, "Si_O_Si_bridges": 39, "oxygens_on_one_Si": 18, "O_O_bonds": 0}, "structure_from_the_learned_potentials": {"cell_angstrom": [10.5, 10.5, 29.0], "elements": "O Si O O O O Si O O O Si O O Si O O Si Si Si O O Si O O O Si Si O Si O O O Si O O Si Si O O Si O Si O Si O O O O Si Si O O Si O O Si O O Si O O O O O O O Si O O O Si O O O Hf O O O O O Hf O O Hf O O Hf O O O Hf O O O Hf O O O Hf O Hf O O O O O O O O O O O Hf O O Hf Hf Hf O O Hf O O Hf Hf Hf Hf Hf Hf Hf O O O Hf Hf Hf O O O O O O Hf O Ce Gd O O O Ce O O O O O O O Ce O O Gd Ce O O O Ce Ce", "tags": "01001000101100110111010010110011010010011000100000010010000101110110111111221222111211221221211221211122211212222211212222212122211111112111121211111111111111111111111", "positions_angstrom": [[7.891, 5.193, 6.263], [9.193, 1.428, 10.669], [6.822, 0.282, 7.992], [1.609, 0.13, 7.943], [2.305, 1.4, 9.918], [0.536, 1.276, 5.822], [8.693, 3.921, 6.927], [8.406, 7.182, 7.964], [2.372, 7.932, 9.362], [0.491, 7.145, 7.856], [9.175, 4.667, 10.035], [0.124, 4.114, 10.671], [2.058, 3.404, 5.313], [9.74, 7.282, 8.903], [9.623, 6.219, 10.065], [7.134, 8.937, 9.84], [4.563, 2.6, 8.201], [3.382, 6.696, 11.862], [1.625, 4.759, 10.763], [9.911, 3.556, 16.78], [5.439, 8.671, 7.696], [8.491, 8.972, 10.713], [3.94, 5.146, 5.174], [1.858, 6.798, 5.583], [2.459, 3.534, 11.469], [4.308, 0.776, 5.873], [3.858, 8.854, 17.695], [6.634, 0.222, 12.568], [6.03, 9.64, 8.846], [7.02, 7.79, 5.79], [2.999, 10.128, 17.223], [3.502, 8.299, 12.105], [7.302, 1.797, 8.259], [9.741, 8.673, 9.693], [4.41, 7.724, 5.428], [0.564, 7.515, 6.26], [9.968, 7.161, 16.13], [9.622, 7.086, 5.632], [4.414, 2.258, 5.124], [3.299, 2.284, 10.884], [7.905, 1.887, 9.778], [1.221, 1.483, 8.745], [6.127, 2.892, 8.299], [3.434, 6.524, 5.91], [1.82, 6.048, 11.754], [3.928, 3.719, 7.247], [5.436, 10.142, 5.515], [4.317, 1.161, 7.464], [8.194, 6.815, 6.384], [3.628, 3.622, 5.658], [8.135, 2.38, 6.975], [4.051, 6.313, 10.393], [0.884, 2.815, 6.242], [3.536, 6.479, 7.52], [10.306, 1.471, 9.468], [1.424, 10.497, 6.321], [8.848, 4.271, 8.488], [2.868, 0.084, 5.585], [5.616, 8.594, 6.079], [9.362, 2.21, 12.067], [0.703, 9.109, 6.002], [5.788, 5.805, 14.989], [1.233, 10.451, 11.867], [4.826, 10.125, 9.781], [10.112, 3.799, 6.154], [4.267, 2.856, 9.764], [3.039, 6.523, 9.068], [1.507, 2.741, 7.758], [8.158, 4.466, 11.249], [8.926, 10.444, 11.223], [4.712, 4.898, 14.159], [10.449, 10.478, 14.471], [9.754, 6.604, 17.703], [8.204, 4.599, 18.943], [9.873, 0.688, 22.346], [8.125, 10.072, 22.06], [6.351, 6.214, 20.148], [6.373, 9.75, 23.871], [8.124, 7.349, 21.868], [8.121, 2.099, 21.86], [6.276, 4.609, 18.291], [8.528, 7.758, 15.548], [5.222, 1.038, 17.675], [4.622, 8.603, 23.449], [2.922, 0.774, 20.189], [1.83, 1.936, 15.481], [1.122, 8.605, 23.452], [1.121, 4.826, 22.062], [7.973, 1.172, 14.731], [4.622, 10.073, 22.057], [8.122, 3.35, 23.446], [0.624, 3.633, 13.662], [8.123, 4.824, 22.06], [8.157, 1.195, 17.689], [8.237, 2.512, 16.222], [2.874, 2.058, 23.816], [2.877, 7.309, 23.825], [6.56, 3.441, 16.749], [6.372, 5.938, 22.351], [3.055, 2.487, 18.121], [1.08, 1.123, 19.376], [5.024, 3.488, 19.464], [4.62, 4.825, 22.061], [6.369, 7.31, 23.819], [6.371, 2.058, 23.814], [1.592, 5.134, 17.699], [6.395, 8.884, 14.452], [4.618, 7.35, 21.864], [0.499, 0.752, 17.569], [4.62, 2.099, 21.86], [9.869, 2.056, 23.819], [1.122, 10.074, 22.059], [2.872, 0.688, 22.345], [1.119, 7.352, 21.87], [8.191, 8.783, 19.088], [4.667, 1.53, 19.503], [8.124, 8.602, 23.45], [10.189, 4.548, 18.476], [2.871, 9.751, 23.872], [1.119, 2.101, 21.862], [4.621, 3.35, 23.446], [9.874, 9.749, 23.875], [9.87, 7.307, 23.828], [8.114, 0.224, 19.345], [9.872, 5.94, 22.354], [1.154, 7.55, 19.646], [1.12, 3.352, 23.448], [6.374, 0.687, 22.344], [2.871, 5.94, 22.353], [4.534, 7.069, 19.71], [9.774, 0.877, 20.211], [2.774, 6.031, 20.257], [6.938, 6.554, 17.659], [6.418, 7.395, 15.867], [8.177, 6.871, 19.336], [2.907, 4.298, 18.921], [6.371, 4.498, 23.874], [10.035, 6.22, 20.107], [2.826, 7.78, 18.449], [4.69, 8.229, 16.459], [5.209, 1.316, 14.462], [9.872, 4.497, 23.876], [1.237, 10.232, 16.066], [2.87, 4.498, 23.876], [1.262, 1.299, 13.24], [2.815, 9.65, 10.41], [3.99, 5.953, 13.148], [0.949, 3.313, 19.43], [2.851, 10.309, 14.537], [4.671, 9.961, 13.442], [3.646, 4.152, 15.152], [0.857, 9.361, 19.552], [8.451, 8.195, 12.13], [6.388, 0.72, 20.204], [0.548, 8.372, 16.274], [8.183, 3.737, 14.338], [3.686, 1.266, 12.044], [9.508, 4.696, 13.101], [4.917, 8.879, 18.97], [4.426, 5.598, 18.269], [1.43, 4.202, 15.605], [6.87, 2.285, 13.047], [2.066, 5.198, 9.276], [5.484, 3.826, 13.216], [10.473, 5.951, 15.144], [3.999, 1.731, 16.149], [8.376, 9.657, 13.808]]}, "structure_after_r2SCAN": {"cell_angstrom": [10.5, 10.5, 29.0], "elements": "O Si O O O O Si O O O Si O O Si O O Si Si Si O O Si O O O Si Si O Si O O O Si O O Si Si O O Si O Si O Si O O O O Si Si O O Si O O Si O O Si O O O O O O O Si O O O Si O O O Hf O O O O O Hf O O Hf O O Hf O O O Hf O O O Hf O O O Hf O Hf O O O O O O O O O O O Hf O O Hf Hf Hf O O Hf O O Hf Hf Hf Hf Hf Hf Hf O O O Hf Hf Hf O O O O O O Hf O Ce Gd O O O Ce O O O O O O O Ce O O Gd Ce O O O Ce Ce", "tags": "01001000101100110111010010110011010010011000100000010010000101110110111111221222111211221221211221211122211212222211212222212122211111112111121211111111111111111111111", "positions_angstrom": [[7.891, 5.193, 6.263], [9.196, 1.351, 10.633], [6.822, 0.282, 7.992], [1.609, 0.13, 7.943], [2.287, 1.472, 9.921], [0.536, 1.276, 5.822], [8.693, 3.921, 6.927], [8.406, 7.182, 7.964], [2.338, 7.887, 9.361], [0.491, 7.145, 7.856], [9.174, 4.648, 10.031], [0.128, 4.089, 10.613], [2.058, 3.404, 5.313], [9.74, 7.282, 8.903], [9.606, 6.209, 10.065], [7.104, 8.865, 9.814], [4.563, 2.6, 8.201], [3.354, 6.724, 11.816], [1.609, 4.749, 10.756], [9.821, 3.593, 16.629], [5.439, 8.671, 7.696], [8.446, 8.907, 10.704], [3.94, 5.146, 5.174], [1.858, 6.798, 5.583], [2.455, 3.542, 11.489], [4.308, 0.776, 5.873], [3.773, 8.878, 17.518], [6.592, 0.24, 12.478], [6.03, 9.64, 8.846], [7.02, 7.79, 5.79], [2.902, 10.153, 17.079], [3.461, 8.328, 12.048], [7.302, 1.797, 8.259], [9.722, 8.666, 9.699], [4.41, 7.724, 5.428], [0.564, 7.515, 6.26], [9.897, 7.254, 16.052], [9.622, 7.086, 5.632], [4.414, 2.258, 5.124], [3.314, 2.315, 10.881], [7.907, 1.884, 9.78], [1.221, 1.483, 8.745], [6.127, 2.892, 8.299], [3.434, 6.524, 5.91], [1.798, 6.069, 11.708], [3.928, 3.719, 7.247], [5.436, 10.142, 5.515], [4.317, 1.161, 7.464], [8.194, 6.815, 6.384], [3.628, 3.622, 5.658], [8.135, 2.38, 6.975], [4.064, 6.311, 10.376], [0.884, 2.815, 6.242], [3.536, 6.479, 7.52], [10.284, 1.382, 9.415], [1.424, 10.497, 6.321], [8.848, 4.271, 8.488], [2.868, 0.084, 5.585], [5.616, 8.594, 6.079], [9.447, 2.112, 12.02], [0.703, 9.109, 6.002], [5.817, 5.834, 14.874], [1.17, 10.491, 11.752], [4.842, 10.165, 9.784], [10.112, 3.799, 6.154], [4.28, 2.88, 9.764], [3.04, 6.494, 9.059], [1.507, 2.741, 7.758], [8.149, 4.426, 11.243], [8.828, 10.393, 11.201], [4.685, 4.946, 14.095], [10.376, 10.511, 14.319], [9.769, 6.71, 17.629], [8.126, 4.61, 18.752], [9.789, 0.628, 22.104], [8.041, 10.012, 21.817], [6.252, 6.18, 19.946], [6.29, 9.69, 23.628], [8.04, 7.288, 21.625], [8.037, 2.038, 21.617], [6.198, 4.607, 18.133], [8.452, 7.839, 15.487], [5.152, 1.019, 17.49], [4.538, 8.542, 23.206], [2.852, 0.767, 19.948], [1.708, 1.987, 15.196], [1.038, 8.544, 23.209], [1.038, 4.765, 21.819], [7.941, 1.214, 14.619], [4.538, 10.013, 21.814], [8.038, 3.289, 23.203], [0.527, 3.865, 13.498], [8.039, 4.763, 21.817], [8.097, 1.209, 17.558], [8.162, 2.528, 16.115], [2.79, 1.997, 23.573], [2.793, 7.248, 23.582], [6.475, 3.435, 16.59], [6.289, 5.877, 22.108], [3.033, 2.576, 17.835], [0.988, 1.004, 19.187], [4.965, 3.47, 19.282], [4.536, 4.764, 21.818], [6.285, 7.249, 23.576], [6.288, 1.997, 23.571], [1.476, 5.202, 17.626], [6.361, 8.878, 14.322], [4.535, 7.289, 21.622], [0.451, 0.812, 17.346], [4.536, 2.038, 21.617], [9.785, 1.996, 23.576], [1.038, 10.014, 21.816], [2.788, 0.628, 22.102], [1.035, 7.291, 21.627], [8.087, 8.754, 18.903], [4.604, 1.522, 19.315], [8.04, 8.541, 23.208], [10.118, 4.509, 18.367], [2.787, 9.69, 23.629], [1.035, 2.041, 21.619], [4.537, 3.289, 23.203], [9.79, 9.688, 23.632], [9.786, 7.246, 23.585], [8.018, 0.179, 19.179], [9.788, 5.879, 22.111], [1.044, 7.462, 19.334], [1.037, 3.291, 23.205], [6.29, 0.626, 22.101], [2.787, 5.879, 22.11], [4.448, 7.069, 19.502], [9.7, 0.782, 19.998], [2.695, 6.018, 20.03], [6.869, 6.557, 17.515], [6.353, 7.439, 15.778], [8.096, 6.85, 19.214], [2.837, 4.301, 18.757], [6.288, 4.437, 23.631], [9.947, 6.124, 19.939], [2.769, 7.762, 18.233], [4.613, 8.271, 16.271], [5.256, 1.351, 14.36], [9.788, 4.436, 23.633], [1.204, 10.284, 15.874], [2.786, 4.437, 23.633], [1.082, 1.442, 13.056], [2.78, 9.662, 10.34], [3.954, 6.02, 13.122], [0.894, 3.239, 19.197], [2.848, 10.361, 14.433], [4.64, 9.982, 13.352], [3.625, 4.224, 15.11], [0.786, 9.283, 19.269], [8.417, 8.114, 12.112], [6.29, 0.674, 19.993], [0.51, 8.426, 16.067], [8.128, 3.768, 14.217], [3.695, 1.265, 12.003], [9.377, 4.971, 13.124], [4.837, 8.876, 18.784], [4.351, 5.575, 18.083], [1.366, 4.22, 15.501], [6.832, 2.327, 12.915], [2.093, 5.154, 9.269], [5.4, 3.847, 13.141], [10.331, 6.025, 15.047], [3.972, 1.806, 15.977], [8.331, 9.697, 13.746]]}, "run_times": ["melt and quench of 2 cells with the learned potential PET-MAD, 64 runs (167 atoms): 2,707 to 6,148 s each on 4 vCPUs (AMD EPYC, Intel Xeon).", "r²SCAN relaxation in VASP, 127 runs (167 atoms): 1,610 to 22,745 s each on 16 vCPUs (AMD EPYC, Intel Xeon).", "HSE06 single point in VASP, 4 runs (167 atoms): 1,684 to 2,945 s each on 16 vCPUs (AMD EPYC, Intel Xeon).", "r²SCAN relaxation in VASP, with no result as it passed its time limit: 24,004 s on 16 vCPUs (Intel Xeon)."]}